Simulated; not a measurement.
{"formula": "YCrO4", "space_group": "I4_122", "property": "relaxed structure and ground state", "method": {"name": "PBE+U (U = 2.8 eV on Cr)", "program": "dft", "in_general": "The crystal is relaxed with density functional theory in a plane-wave PAW code, using PBE+U, with spin. That is PBE, a GGA functional, with Dudarev's U of 2.4 eV on V, 2.8 eV on Cr, 3.9 eV on Mn, 3.5 eV on Fe, 3.32 eV on Co, 6.2 eV on Ni, 4.38 eV on Mo and 6.2 eV on W. DFT starts from a learned potential's guess (PET-MAD or PET-OMat) where that lies near the starting structure, and from the starting structure too where the guess goes far. A few collinear magnetic orders are tried wherever a moment survives, and the relaxation keeps the starting symmetry unless such an order, or an order of the orbitals, lowers it. All this is at 0 K, for perfectly ordered crystals, without zero-point energy, spin–orbit coupling or long-range dispersion forces. Each U acts on the metal's d orbitals, made orthogonal to its neighbours' orbitals. The values are those that Wang et al. use (2021, Sci. Rep. 11, 15496), but we refitted V's, Cr's and Fe's to measured enthalpies, since theirs act on other orbitals and are too strong on these. With a U the d electrons can settle in several states. So where a magnetic ion's electrons have a choice of orbitals, or a magnet has little or no gap, the DFT code searches for the lowest state within the cell. Where its orbitals have less symmetry than the crystal, the atoms are free to follow.", "caveats": ["The reference energies of O₂, F₂, Cl₂ and each metal with a U, and most values of U, were fitted to measured formation enthalpies, which may have included this crystal's."]}, "caution": "Some of these results are doubtful; see the notes after them.", "values": {"volume_Å3_per_atom": 13.49, "density_g_per_cm3": 4.2, "formation_energy_eV_per_atom": -2.78, "band_gap_eV": 0.38, "least_direct_gap_eV": 0.66, "magnetic_order": "ferromagnetic", "net_spin_moment_μB_per_formula_unit": 1.0, "largest_atomic_spin_moment_μB": 0.81}, "structure": {"cell": {"a": 7.181, "c": 6.277}, "sites": [["Y", "4a", 0, 0, 0], ["Cr", "4b", 0, 0, 0.5], ["O", "16g", 0.0049, 0.1827, 0.3256]], "relaxed_in": "PBE+U (U = 2.8 eV on Cr)", "starting_structure": "a measured one from the Crystallography Open Database", "before_relaxation": {"space_group": "I4_1/amd", "origin_choice": 2, "cell": {"a": 7.112, "c": 6.251}, "sites": [["Y", "4a", 0, 0.75, 0.125], ["Cr", "4b", 0, 0.25, 0.375], ["O", "16h", 0, 0.068, 0.207]]}}, "measured": ["Measured at an unlisted temperature, in space group I4_1/amd: a = 7.112 Å and c = 6.251 Å (Comptes Rendus Hebdomadaires des Seances de l'Academie des Sciences 259, 411, 1964; COD 1008143). The relaxed volume is 2.4% larger. The relaxed crystal is less symmetric than the measured one: its cell's shape differs by strains of up to 0.4%, and its atoms are displaced by up to 0.05 Å."], "notes_on_the_results": {"notes": ["Relaxed YCrO₄: space group I4_122, which is within 0.1 Å of space group I4_1/amd, 12 atoms in the primitive cell, 13.49 Å³ per atom, 4.20 g/cm³", "The crystal began in space group I4_1/amd with 12 atoms in the primitive cell, and lost some of that symmetry.", "Neighbours: Y has 8 O (4 at 2.33 and 4 at 2.43 Å). Cr has 4 O at 1.71 Å [CrO₄ tetrahedron, angles 100 to 116°]. O has 1 Cr at 1.71 Å and 2 Y at 2.33 and 2.43 Å. The shortest Y–Cr distance is 3.14 Å, Y–Y 3.92 Å and Cr–Cr 3.92 Å.", "Formation energy: −2.780 eV per atom, from hcp Y (space group P6_3/mmc), Cr's fitted energy and O₂'s fitted energy.", "Magnetism: ferromagnetic, with a net moment of 1.00 μB per formula unit (μ₀M = 0.144 T). The moments within atomic spheres, whose radii are about 0.4 of each atom's shortest bond and so grow with it, are Cr 0.81 μB.", "This is the lowest state found from 13 collinear starts. On the structure relaxed from parallel spins, rougher runs with fewer k-points give the states these energies in meV per Cr, by the share of Cr–Cr pairs that are opposed: parallel, 0; 1/4 at 3.92 Å, 1/4 at 5.92 Å and half at 5.97 Å, +3.7; 1/4 at 3.92 Å, 3/4 at 5.92 Å and half at 5.97 Å, +3.9; half at 3.92 Å, half at 5.92 Å and half at 5.97 Å, +6.7; all at 3.92 Å, all at 5.92 Å and none at 5.97 Å, +12.0. With each relaxed and with the full k-points, the best other state lies 3.8 meV per Cr higher. The list leaves out further states, from +7.4 up.", "Occupations of the d shells' natural orbitals, out of 1 for each spin, with U = 2.8 eV on Cr: Cr, majority 0.96, 0.45, 0.43, 0.41, 0.40 and minority 0.38, 0.36 × 2, 0.33, 0.25.", "These electrons may settle in several states, and this is the lowest that a search found in this cell. Their orbitals have less symmetry than the starting structure, and the atoms were free to follow. A run that starts from free atoms' orbitals, with high parallel spins, ends instead in a metal. That lies 3 meV per atom above the lowest state that a search of the orbitals finds, with both on a starting guess that a learned potential had relaxed and DFT hadn't.", "Band gap (PBE+U): 0.38 eV, indirect, from a point near k = (0.5, 0.5, 0.44) to a point near k = (0.15, 0.15, 0). Both edges belong to the majority spin. The least direct gap within one spin is 0.66 eV, at a point near k = (0.31, 0.31, 0.24). Here k is in the reciprocal axes of the conventional cell."]}, "run_times": {"this_calculation": ["PBE+U single point, 19 runs: from 6 s (12 atoms, 4×4×4 k-mesh, spin-polarised) to 36 s (48 atoms, 24 k-points, spin-polarised, light settings) on 4 vCPUs (AMD EPYC), summing to 3.4 min.", "PBE+U single point, 5 runs (spin-polarised, light settings): from 10 s (24 atoms, 64 k-points) to 54 s (48 atoms, 24 k-points) on 16 vCPUs (AMD EPYC), summing to 1.7 min.", "PBE+U search for the lowest filling of the orbitals, 3 runs (12 atoms, 3×3×3 k-mesh, spin-polarised, light settings): 3 to 48 s each on 4 vCPUs (AMD EPYC), summing to 79 s.", "PBE+U relaxation, 3 runs (12 atoms, 5×5×5 k-mesh, spin-polarised): from 10 s (2 steps) to 18 s (5 steps) on 4 vCPUs (AMD EPYC), summing to 44 s.", "PBE+U relaxation, 3 runs (spin-polarised): from 23 s (12 atoms, 256 k-points, 2 steps) to 1.7 min (48 atoms, 64 k-points, 3 steps) on 16 vCPUs, summing to 2.9 min.", "PBE+U single point with band energies (12 atoms, 256 k-points, bands at 97 k-points, spin-polarised): 11 s on 16 vCPUs (AMD EPYC).", "PBE+U single point with band energies, 2 runs (12 atoms, 256 k-points, spin-polarised): 14 s (bands at 10 k-points) and 19 s (bands at 32 k-points) on 4 vCPUs (AMD EPYC).", "Together these used 1.7 vCPU-hours."]}}